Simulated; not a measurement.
{"formula": "Sr3MgGa", "space_group": "Cmcm", "property": "optical response and colour of a metal", "method": {"name": "r²SCAN", "program": "dft", "known_error": "In our tests on 21 metals, its reflectance near 633 nm missed the measured one by 4 percentage points in the median, but by 19 to 28 in copper, TiN and AuAl₂, and in an earlier test by 38 in VN."}, "notes": ["The spectrum is that of independent particles, without local fields or spin–orbit coupling. The free electrons' damping isn't calculated, but taken as 0.1 eV. The transitions between bands are smeared by 0.1 eV, and their lifetimes, which would smooth peaks and dips, are left out.", "A reflectance is a flat surface's at normal incidence, and the colour is that of its mirror reflection in daylight. They and ε are means over polarisations. The film is free-standing and has that mean ε, and the sunlight is AM1.5G. The sphere is far smaller than the wavelength, and a value for a range is a mean over photon energy. The dip is the lowest clear local minimum from 390 to 750 nm, and its place is only rough.", "The lowest plasmon is taken as the first energy at which ε₁ rises through zero with an ε₂ under 2, or under 5 if that zero is sharp. The strongest peak of energy loss can lie far higher. Over 8 eV ε₁ often grazes zero, so the plasmon can be many eV wide, and another zero could have counted. Its energy hasn't been tested against measurement."], "structure": {"cell": {"a": 5.731, "b": 22.403, "c": 5.727}, "sites": [["Sr", "4c", 0, 0.0755, 0.25], ["Sr", "4c", 0, 0.2498, 0.25], ["Sr", "4c", 0, 0.4247, 0.25], ["Mg", "4c", 0, 0.6627, 0.25], ["Ga", "4c", 0, 0.839, 0.25]], "relaxed_in": "r²SCAN", "starting_structure": "a calculated one from the Alexandria database"}, "values": {"unscreened_plasma_energy_of_free_electrons_eV": 2.38, "polarisation_of_plasmon_and_onset": "none, as they are those of the mean ε", "lowest_plasmon_eV": 9.53, "interband_onset_eV": null, "reflectance_percent": {"450 nm": 58, "550 nm": 53, "633 nm": 63, "650 nm": 65}, "permittivity_at_633_nm": {"ε1": -7.2, "ε2": 8.2}, "dip_in_reflectance": {"wavelength_nm": 560, "reflectance_percent": 52}, "interband_ε2": {"0.5 eV": 80, "0.75 eV": 48, "1 eV": 27, "1.25 eV": 21, "1.5 eV": 17, "2 eV": 7.8, "3 eV": 4.1, "5 eV": 2.1}, "plasmonic_quality_−ε1/ε2_at_633_nm": 0.88, "colour_CIELAB": {"L*": 79, "a*": 4, "b*": -2, "C*": 5}, "sunlight_absorbed_by_an_opaque_piece_percent": 36, "daylight_through_a_10_nm_film_percent": 43, "width_of_hyperbolic_range_eV": 0.0, "absorption_of_a_small_sphere_in_water_um2_per_um3": {"400 to 700 nm": 39, "700 to 1350 nm": 6.6}, "mean_interband_ε2_from_800_to_2500_nm": 36}, "ground_state": {"method": "r²SCAN", "program": "dft", "energy_above_hull_meV_per_atom": 65, "magnetic_order": "none"}, "notes_on_the_results": {"notes": ["With the transitions between bands, the lowest plasmon lies at 9.53 eV, where the mean ε₁ rises through zero and ε₂, with the free electrons' part, is 0.37.", "The mean ε₂ of the transitions between bands is already over 1 at 0.3 eV, the lowest energy that is looked at, so no onset is given. A clear window, in which it stays under 1 just above the plasmon, is looked for only where the plasmon lies under 5 eV.", "At 633 nm, depending on the polarisation, it reflects 64% along a, 61% along b and 64% along c, a contrast of 3 points.", "The absorption of a small sphere of it in water has no strong, clear peak between 0.5 and 5 eV, but rises to 197 μm² per μm³ by 5 eV. The sphere's plasmon needs ε₁ near −3.5 and a small ε₂.", "From 0.39 eV to 0.54 eV, ε₁ is negative for one polarisation and positive for another. But to count as hyperbolic it has to be larger in size than ε₂ in both, and no such range is 0.05 eV wide. Within that stretch it comes nearest at 0.48 eV, where ε is −6.6 + 86i along a, −40 + 82i along b and 11 + 88i along c."]}, "run_times": {"this_property": ["r²SCAN single point with independent-particle optics (10 atoms, 160 k-points, 40-point k-mesh for the optics, 181 bands, k·p interpolation between the k-points): 1.9 min on 4 vCPUs (AMD EPYC)."]}}